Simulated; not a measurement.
{"formula": "Na2PbNpO6", "space_group": "P2_1/c", "property": "magnetic ground state among collinear orders", "method": {"name": "r²SCAN", "program": "dft", "known_error": "On compounds of Ce, Yb and the actinides in our tests, it told rightly whether a magnet has a net moment or is an antiferromagnet in 29 of 41, and gave moments to 30 of 43 that have no magnetic order."}, "notes": ["The moments are spins alone, and a site's is that within a sphere whose radius is about 0.4 of its atom's shortest bond.", "A label such as O1 counts that element's sites, in the structure's order.", "The values with spin–orbit coupling rest on a further run, with no atom moved and the spins started along c. All the others leave it out. A small change in an actinide's spin doesn't show that the coupling matters little.", "A partly filled 5f shell has several states in r²SCAN, and a calculation can end in one that is up to 0.1 eV per atom above the lowest, with another gap and another ranking of the magnetic orders.", "The moments on neptunium are the spins alone, without the orbital moment, which opposes the spin and is usually as large or larger. The real moments on neptunium, and their order, may be quite different, or they may vanish.", "r²SCAN puts the filled 5f levels of neptunium too high and the empty ones too low, so the real gap may be much wider than r²SCAN's, as it was by 1.5 to 2 eV in our tests of three dioxides.", "With spin–orbit coupling a gap in r²SCAN is usually too narrow, so it needn't be nearer the real one than the gap without."], "caution": "Some of these results are doubtful; see the notes after them.", "values": {"magnetic_order": "antiferromagnetic", "kind_of_order_is_decided_in_this_method": true, "net_moment_μB_per_formula_unit": 0.0, "site_moments_μB": {"Np": [1.01, -1.01], "O1": [0.03, -0.03], "O2": [0.03, -0.03]}, "with_spin_orbit": {"sizes_of_spin_moments_μB": {"Np": 0.94}}, "without_it_on_the_same_k_points": {"sizes_of_spin_moments_μB": {"Np": 1.01}}, "list_of_orders": [{"order": "spins opposed in all of the Np–Np pairs at 5.67 Å, half at 5.74 Å and all at 5.81 Å", "energy_meV_per_magnetic_atom": -2.3}, {"order": "the ground state's order (spins opposed in none of the Np–Np pairs at 5.67 Å, all at 5.74 Å and none at 5.81 Å)", "energy_meV_per_magnetic_atom": -2.2}, {"order": "spins opposed in none of the Np–Np pairs at 5.67 Å, half at 5.74 Å and all at 5.81 Å", "energy_meV_per_magnetic_atom": -1.6}, {"order": "spins opposed in all of the Np–Np pairs at 5.67 Å, half at 5.74 Å and none at 5.81 Å", "energy_meV_per_magnetic_atom": -1.3}, {"order": "parallel spins", "energy_meV_per_magnetic_atom": 0}]}, "structure": {"cell": {"a": 5.667, "b": 5.808, "c": 9.89, "beta": 124.86}, "sites": [["Na", "4e", 0.2394, 0.0425, 0.7488], ["Pb", "2a", 0, 0, 0], ["Np", "2d", 0.5, 0, 0.5], ["O", "4e", 0.1546, 0.1947, 0.4498], ["O", "4e", 0.2565, 0.7094, 0.4459], ["O", "4e", 0.3566, 0.0352, 0.2564]], "relaxed_in": "r²SCAN", "starting_structure": "a calculated one from the Alexandria database"}, "ground_state": {"method": "r²SCAN", "program": "dft", "energy_above_hull_meV_per_atom": 26}, "notes_on_the_results": {"notes": ["By their coarse meshes of k-points, the list's energies can be several meV off.", "Spins are parallel out to 5.67 Å, and opposed in all of the Np–Np pairs at 5.74 Å and in none at 5.81 Å. The spins form alternating (001) layers, 4.1 Å apart.", "This is the lowest state found from nine collinear starts. The list's distances and energies, per Np, are from rougher runs with fewer k-points, on the structure relaxed from parallel spins. With the full k-points, and relaxed only where that promised a gain, this state lies 2.2 meV per Np below parallel spins. Relaxing this order promised next to no gain, so its structure is the one to which the parallel start relaxed. The order that is lowest in the list has no final run to set against this one, so the pattern of the opposed spins is in doubt. The list leaves out further states, from −1.0 up."]}}